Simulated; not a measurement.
{"formula": "SrMnF6", "space_group": "R-3m", "property": "surface energy and band edges", "of": {"face": "(1 1 -2 0)", "termination": "2 F, with SrMnF2 at 1.25 Å beneath it as cut"}, "method": {"name": "r²SCAN+U (U = 1.7 eV on Mn) on a slab, with HSE06 for the band edges that are marked so", "program": "dft", "known_error": "Magnets with a gap are untested, and on ten faces of other crystals ionisation energies were on average 0.8 eV too low in r²SCAN and 0.4 eV off in HSE06, and up to 1.7 and 1.1 too low. No slab in those tests had a U."}, "notes": ["The slab was started in the crystal's magnetic order, and no other was tried at the face.", "The band edges are the crystal's own, and leave out the face's states in the gap.", "The moments are sizes, for each element's outermost atoms, however deep those lie. Each is within a sphere whose radius is about 0.4 of its atom's shortest bond, so a change in that bond at the face changes the value by that alone.", "The cut breaks 14.4 Sr–F (2.67 Å) bonds per nm², for the two new faces together.", "With a U, the d or f electrons at a face may have several states, and no other was sought.", "The slab is bare and stoichiometric. A learned potential (PET-OMat) chose its cut and starting positions, from which r²SCAN+U relaxed it, with its middle held. A reconstruction may have been missed.", "The remaining notes are on the crystal's structure and ground state.", "In our tests on five chlorides and bromides, the gap in r²SCAN with a U was up to 1.5 eV too narrow. We have tested no fluoride, whose gap may be several eV too narrow.", "r²SCAN+U can choose the wrong magnetic order, or give one to a crystal that really has none."], "caution": "The crystal's structure or ground state is in some doubt; see the notes after the results.", "structure": {"cell": {"a": 7.116, "c": 6.776}, "sites": [["Sr", "3a", 0, 0, 0], ["Mn", "3b", 0, 0, 0.5], ["F", "18h", 0.1168, 0.8832, 0.6614]], "relaxed_in": "r²SCAN+U (U = 1.7 eV on Mn)", "starting_structure": "a calculated one from the Materials Cloud three-dimensional crystals database, as copied in the data set Massive Atomic Diversity", "slab": {"atoms": 40, "thickness_A": 17.8, "surface_cell": {"a": 4.69, "b": 6.11, "gamma": 103.5}}}, "values": {"surface_energy_J_per_m2": 0.27, "ionisation_energy_eV": 9.63, "electron_affinity_eV": 6.04, "ionisation_energy_hse06_eV": 10.83, "electron_affinity_hse06_eV": 5.66, "gap_at_face_eV": 3.47, "filled_surface_states_above_valence_top_eV": 0.12, "tensile_surface_stress_averaged_over_directions_N_per_m": 1.0, "outer_atoms_move_out_from_slab_middle_A": {"F": 0.05}, "moment_within_spheres_of_topmost_atoms_μB": {"Mn": 2.48}, "their_moment_within_spheres_in_the_crystal_μB": {"Mn": 2.49}}, "ground_state": {"method": "r²SCAN+U", "program": "dft", "energy_above_hull_meV_per_atom": 0, "magnetic_order": "ferromagnetic", "kind_of_order_is_decided_in_this_method": false}, "notes_on_the_results": {"notes": ["The remaining notes are on the crystal's structure and ground state.", "The magnetic order is undecided, since the lowest states are too close to rank with confidence.", "The gap depends on the order: in r²SCAN+U and on the same k-points, another state, with opposed spins and no net moment, has a gap that is 0.13 eV wider."]}, "run_times": {"this_property": ["The learned potential PET-OMat, first guess at the structure, which DFT may not use (8 atoms): 20 s on 4 vCPUs (Intel Xeon).", "The learned potential PET-OMat, screening and relaxations of candidate slabs, 3 runs (at most 96 atoms): from 71 s (1 face) to 7.0 min (13 faces) on 16 vCPUs (AMD EPYC), summing to 9.4 min.", "r²SCAN+U relaxation in a fixed cell, 6 runs (spin-polarised, cell with vacuum): from 24 s (24 atoms, 12 k-points, 5 steps) to 58 s (64 atoms, 9 k-points, 5 steps) on 16 vCPUs (AMD EPYC), summing to 3.8 min.", "r²SCAN+U single point, 7 runs (spin-polarised, cell with vacuum): from 19 s (40 atoms, 4 k-points) to 39 s (40 atoms, 20 k-points) on 16 vCPUs (AMD EPYC), summing to 3.3 min.", "r²SCAN+U single point, 5 runs (spin-polarised): from 11 s (8 atoms, 108 k-points) to 41 s (32 atoms, 6 k-points, cell with vacuum) on 4 vCPUs (AMD EPYC), summing to 1.8 min.", "r²SCAN+U single point with band energies, 3 runs (spin-polarised, cell with vacuum): from 66 s (40 atoms, 20 k-points, bands at 29 k-points) to 79 s (64 atoms, 9 k-points, bands at 16 k-points) on 16 vCPUs (AMD EPYC), summing to 3.5 min.", "r²SCAN+U single point with band energies, 2 runs (8 atoms, bands at 1 k-point, spin-polarised): 7 s (54 k-points) and 7 s (108 k-points) on 4 vCPUs (AMD EPYC).", "HSE06 single point with band energies (8 atoms, 54 k-points, bands at 4 k-points, spin-polarised): 18 s on 16 vCPUs (AMD EPYC).", "HSE06 single point, 3 runs (spin-polarised, cell with vacuum): from 5.5 min (24 atoms, 6 k-points) to 24 min (40 atoms, 4 k-points) on 16 vCPUs (AMD EPYC), summing to 40 min.", "Together these used 16 vCPU-hours.", "These runs were for 3 cuts of its faces together."]}}